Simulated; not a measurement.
{"formula": "YNiGa4", "space_group": "Cmcm", "property": "shifts of the vibrations at Γ with pressure", "method": {"name": "harmonic modes at Γ, from force constants by perturbation theory in r²SCAN, in cells with 2% less and more volume, with the shape and atoms relaxed", "program": "The DFT code, with our own scripts for the modes and their slopes", "known_error": "In our only test on a metal, Sb, the slope was nearly twice the measured one, while in 14 insulators without moments, half of 62 measured slopes, all under 10 cm⁻¹ per GPa, were met within 0.4."}, "notes": ["A Grüneisen parameter is −d ln ν/d ln V, and a slope is that times the frequency over the bulk modulus, both at zero pressure and 0 K.", "In our tests, two codes' Grüneisen parameters differed by up to 0.15 for lines above 170 cm⁻¹, and mostly by up to 0.4 for those from 90 to 150, and none under 90 was compared. For a line near 90 cm⁻¹ that pressure softens fast, they were −5.9 and −4.4.", "In our tests on 20 non-magnetic metals in r²SCAN, 1.5 times the k-points along each axis changed the highest line's Grüneisen parameter by 3% or less in 18, and by 10 and 14% in the other two.", "The k-points can move a metal's low modes far: in our tests a denser mesh raised one by half in one metal, and made a large imaginary one real in another."], "caution": "Some of these results are doubtful; see the notes after them.", "values": {"highest_mode_slope_cm-1_per_GPa": 4.5, "highest_mode_gruneisen_parameter": 1.55, "least_gruneisen_parameter_of_modes_from_50_cm-1": 1.0, "modes": [{"frequency_cm-1": 73, "symmetry": "B1u", "allowed_in": "infrared", "gruneisen_parameter": 2.1, "slope_cm-1_per_GPa": 1.6, "kinetic_energy_and_motion": "Ga 87%"}, {"frequency_cm-1": 73, "symmetry": "B3g", "allowed_in": "Raman", "gruneisen_parameter": 1.9, "slope_cm-1_per_GPa": 1.5, "kinetic_energy_and_motion": "Y 57%, Ga 41%"}, {"frequency_cm-1": 87, "symmetry": "B3u", "allowed_in": "infrared", "gruneisen_parameter": 1.7, "slope_cm-1_per_GPa": 1.5, "kinetic_energy_and_motion": "Ga 83%, Ni 16%"}, {"frequency_cm-1": 87, "symmetry": "B1u", "allowed_in": "infrared", "gruneisen_parameter": 2.4, "slope_cm-1_per_GPa": 2.2, "kinetic_energy_and_motion": "Ga 73%, Y 20%"}, {"frequency_cm-1": 89, "symmetry": "B2u", "allowed_in": "infrared", "gruneisen_parameter": 2.7, "slope_cm-1_per_GPa": 2.5, "kinetic_energy_and_motion": "Ga 92%"}, {"frequency_cm-1": 91, "symmetry": "B1g", "allowed_in": "Raman", "gruneisen_parameter": 1.0, "slope_cm-1_per_GPa": 1.0, "kinetic_energy_and_motion": "Ga 62%, Ni 20%, Y 18%"}, {"frequency_cm-1": 105, "symmetry": "Au", "allowed_in": "neither Raman nor infrared", "gruneisen_parameter": 2.3, "slope_cm-1_per_GPa": 2.5, "kinetic_energy_and_motion": "Ga 100%"}, {"frequency_cm-1": 107, "symmetry": "Ag", "allowed_in": "Raman", "gruneisen_parameter": 1.6, "slope_cm-1_per_GPa": 1.7, "kinetic_energy_and_motion": "Y 45%, Ga 36%, Ni 19%"}, {"frequency_cm-1": 108, "symmetry": "B1u", "allowed_in": "infrared", "gruneisen_parameter": 2.1, "slope_cm-1_per_GPa": 2.4, "kinetic_energy_and_motion": "Ga 97%"}, {"frequency_cm-1": 113, "symmetry": "B3g", "allowed_in": "Raman", "gruneisen_parameter": 1.0, "slope_cm-1_per_GPa": 1.1, "kinetic_energy_and_motion": "Ga 83%, Ni 16%"}, {"frequency_cm-1": 115, "symmetry": "B1g", "allowed_in": "Raman", "gruneisen_parameter": 1.9, "slope_cm-1_per_GPa": 2.3, "kinetic_energy_and_motion": "Ga 86%"}, {"frequency_cm-1": 124, "symmetry": "B1u", "allowed_in": "infrared", "gruneisen_parameter": 2.0, "slope_cm-1_per_GPa": 2.6, "kinetic_energy_and_motion": "Ga 77%, Y 16%"}, {"frequency_cm-1": 125, "symmetry": "B3g", "allowed_in": "Raman", "gruneisen_parameter": 2.1, "slope_cm-1_per_GPa": 2.8, "kinetic_energy_and_motion": "Ga 83%"}, {"frequency_cm-1": 136, "symmetry": "B3u", "allowed_in": "infrared", "gruneisen_parameter": 2.1, "slope_cm-1_per_GPa": 3.0, "kinetic_energy_and_motion": "Ga 70%, Y 27%"}, {"frequency_cm-1": 140, "symmetry": "Ag", "allowed_in": "Raman", "gruneisen_parameter": 1.4, "slope_cm-1_per_GPa": 2.0, "kinetic_energy_and_motion": "Ga 81%"}, {"frequency_cm-1": 143, "symmetry": "B2u", "allowed_in": "infrared", "gruneisen_parameter": 2.7, "slope_cm-1_per_GPa": 4.0, "kinetic_energy_and_motion": "Ga 98%"}, {"frequency_cm-1": 145, "symmetry": "B1g", "allowed_in": "Raman", "gruneisen_parameter": 2.0, "slope_cm-1_per_GPa": 3.0, "kinetic_energy_and_motion": "Y 69%, Ni 25%"}, {"frequency_cm-1": 147, "symmetry": "Au", "allowed_in": "neither Raman nor infrared", "gruneisen_parameter": 1.8, "slope_cm-1_per_GPa": 2.7, "kinetic_energy_and_motion": "Ga 100%"}, {"frequency_cm-1": 150, "symmetry": "B2u", "allowed_in": "infrared", "gruneisen_parameter": 1.6, "slope_cm-1_per_GPa": 2.5, "kinetic_energy_and_motion": "Ga 77%"}, {"frequency_cm-1": 161, "symmetry": "B3u", "allowed_in": "infrared", "gruneisen_parameter": 2.2, "slope_cm-1_per_GPa": 3.7, "kinetic_energy_and_motion": "Y 49%, Ga 40%"}, {"frequency_cm-1": 171, "symmetry": "B2g", "allowed_in": "Raman", "gruneisen_parameter": 1.42, "slope_cm-1_per_GPa": 2.5, "kinetic_energy_and_motion": "Ga 100%"}, {"frequency_cm-1": 173, "symmetry": "B2u", "allowed_in": "infrared", "gruneisen_parameter": 1.94, "slope_cm-1_per_GPa": 3.5, "kinetic_energy_and_motion": "Y 49%, Ga 31%, Ni 20%"}, {"frequency_cm-1": 174, "symmetry": "B3g", "allowed_in": "Raman", "gruneisen_parameter": 1.86, "slope_cm-1_per_GPa": 3.4, "kinetic_energy_and_motion": "Ga 71%, Y 27%"}, {"frequency_cm-1": 176, "symmetry": "Ag", "allowed_in": "Raman", "gruneisen_parameter": 1.75, "slope_cm-1_per_GPa": 3.2, "kinetic_energy_and_motion": "Ga 41%, Y 38%, Ni 22%"}, {"frequency_cm-1": 179, "symmetry": "B1u", "allowed_in": "infrared", "gruneisen_parameter": 2.14, "slope_cm-1_per_GPa": 4.0, "kinetic_energy_and_motion": "Ga 61%, Y 36%"}, {"frequency_cm-1": 224, "symmetry": "B3u", "allowed_in": "infrared", "gruneisen_parameter": 1.77, "slope_cm-1_per_GPa": 4.1, "kinetic_energy_and_motion": "Ni 57%, Ga 42%"}, {"frequency_cm-1": 225, "symmetry": "Ag", "allowed_in": "Raman", "gruneisen_parameter": 1.57, "slope_cm-1_per_GPa": 3.6, "kinetic_energy_and_motion": "Ga 88%"}, {"frequency_cm-1": 236, "symmetry": "B3g", "allowed_in": "Raman", "gruneisen_parameter": 1.65, "slope_cm-1_per_GPa": 4.0, "kinetic_energy_and_motion": "Ni 78%, Ga 22%"}, {"frequency_cm-1": 237, "symmetry": "B1u", "allowed_in": "infrared", "gruneisen_parameter": 1.75, "slope_cm-1_per_GPa": 4.3, "kinetic_energy_and_motion": "Ni 57%, Ga 40%"}, {"frequency_cm-1": 240, "symmetry": "B1g", "allowed_in": "Raman", "gruneisen_parameter": 1.75, "slope_cm-1_per_GPa": 4.3, "kinetic_energy_and_motion": "Ni 48%, Ga 46%"}, {"frequency_cm-1": 247, "symmetry": "B2u", "allowed_in": "infrared", "gruneisen_parameter": 1.59, "slope_cm-1_per_GPa": 4.1, "kinetic_energy_and_motion": "Ga 89%"}, {"frequency_cm-1": 267, "symmetry": "B2u", "allowed_in": "infrared", "gruneisen_parameter": 1.42, "slope_cm-1_per_GPa": 3.9, "kinetic_energy_and_motion": "Ni 52%, Ga 46%"}, {"frequency_cm-1": 280, "symmetry": "Ag", "allowed_in": "Raman", "gruneisen_parameter": 1.55, "slope_cm-1_per_GPa": 4.5, "kinetic_energy_and_motion": "Ga 55%, Ni 45%"}], "bulk_modulus_GPa": 97, "percent_change_of_axes_for_1_percent_of_volume": {"a": 0.28, "b": 0.36, "c": 0.36}}, "structure": {"cell": {"a": 4.06, "b": 15.184, "c": 6.543}, "sites": [["Y", "4c", 0, 0.3815, 0.25], ["Ni", "4c", 0, 0.7242, 0.25], ["Ga", "4a", 0, 0, 0], ["Ga", "4c", 0, 0.5717, 0.25], ["Ga", "8f", 0, 0.1865, 0.0524]], "relaxed_in": "r²SCAN", "starting_structure": "a calculated one from the Materials Project"}, "ground_state": {"method": "r²SCAN", "program": "dft", "energy_above_hull_meV_per_atom": 8, "magnetic_order": "none"}, "notes_on_the_results": {"notes": ["If it's really a metal, free electrons largely hide the infrared lines.", "A separate calculation of its harmonic spectrum, by frozen waves, found no imaginary mode at its own wavevectors."]}, "run_times": {"this_property": ["r²SCAN relaxation in a fixed cell, 6 runs (12 atoms, 480 k-points): from 11 s (2 steps) to 27 s (4 steps) on 16 vCPUs, summing to 1.9 min.", "r²SCAN DFPT Γ-point phonons with their ground state, 3 runs (12 atoms, 480 k-points): 60 to 68 min each on 16 vCPUs (Intel Xeon), summing to 3.1 h.", "Together these used 51 vCPU-hours."]}}